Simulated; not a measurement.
{"formula": "LiBaRu2O8", "space_group": "C2/m", "property": "magnetic ground state among collinear orders", "method": {"name": "r²SCAN", "program": "dft", "known_error": "On oxides and halides that come out as metals without a U in our tests, it told rightly whether a magnet has a net moment or is an antiferromagnet in 25 of 44, and gave moments to 32 of 38 that have no magnetic order. Its competing phases and elements may have used any of our builds. Put on one zero, their energies agreed within 0.13 meV per atom in nine of ten, but about one magnetic run in fifty ended in another state."}, "notes": ["The moments are spins alone, and a site's is that within a sphere whose radius is about 0.4 of its atom's shortest bond. That holds only a third to three quarters of a 4d or 5d ion's spin.", "A label such as O1 counts that element's sites, in the structure's order.", "The polarisation is averaged over about 0.1 eV.", "Without a U, r²SCAN can turn an insulating oxide or halide with moments into a metal.", "r²SCAN can give a metal moments that are too large, or that the real one lacks, and can choose the wrong order."], "caution": "Some of these results are doubtful; see the notes after them.", "structure": {"cell": {"a": 8.373, "b": 5.793, "c": 7.743, "beta": 96.38}, "sites": [["Li", "2a", 0, 0, 0], ["Ba", "2c", 0, 0, 0.5], ["Ru", "4i", 0.3835, 0, 0.2086], ["O", "4i", 0.2425, 0, 0.0305], ["O", "4i", 0.314, 0, 0.4157], ["O", "8j", 0.0001, 0.2486, 0.7957]], "relaxed_in": "r²SCAN", "starting_structure": "a calculated one from the Alexandria database"}, "values": {"magnetic_order": "ferromagnetic", "kind_of_order_is_decided_in_this_method": false, "net_moment_μB_per_formula_unit": 3.0, "magnetisation_T": 0.19, "site_moments_μB": {"Ru": 0.58, "O1": 0.13, "O2": 0.13, "O3": 0.13}, "spin_polarisation_at_fermi_level_percent": 100, "whole_band_gap_of_the_insulating_spin_eV": 2.77, "list_of_orders": [{"order": "parallel spins", "energy_meV_per_magnetic_atom": 0}, {"order": "spins opposed in all of the Ru–Ru pairs at 3.95 Å, none at 4.71 Å and all at 5.09 Å", "energy_meV_per_magnetic_atom": 0.8}, {"order": "spins opposed in none of the Ru–Ru pairs at 3.95 Å, 1/3 at 4.71 Å and none at 5.09 Å", "energy_meV_per_magnetic_atom": 8.4}, {"order": "spins opposed in none of the Ru–Ru pairs at 3.95 Å, 2/3 at 4.71 Å and half at 5.09 Å", "energy_meV_per_magnetic_atom": 8.4}]}, "ground_state": {"method": "r²SCAN", "program": "dft", "energy_above_hull_meV_per_atom": 83}, "notes_on_the_results": {"notes": ["By their coarse meshes of k-points, the list's energies can be several meV off.", "The magnetic order is undecided, since the lowest states are too close to rank with confidence. One of them has opposed spins and no net moment, and the values are for another.", "This is the lowest state found from 18 collinear starts. The list's distances and energies, per Ru, are from rougher runs with fewer k-points, on the structure relaxed from parallel spins. With the full k-points, and relaxed only where that promised a gain, the best other state lies 0.6 meV per Ru higher. The list leaves out further states, from +9.4 up.", "The ground state's Fermi level lies about 0.3 eV below a gap of about 0.3 eV, with 1 hole between them for every 12 atoms. It is a half-metal, with its gap in the minority spin.", "The ground state leaves out spin–orbit coupling, which is strong on Ru, and can change or remove the moments, and with them the order and any gap."]}}